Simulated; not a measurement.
{"formula": "Cs3As", "space_group": "P6_3cm", "property": "the gap in a hybrid whose exact exchange follows the crystal's screening at every distance", "method": {"name": "a range-separated dielectric-dependent hybrid, starting from the crystal as relaxed in r²SCAN+rVV10", "program": "dft", "run_in": "DD-RSH-CAM with spin–orbit coupling", "in_general": "DD-RSH-CAM (Chen et al., 2018, Phys. Rev. Materials 2, 073803) has full exact exchange at short range, and at long range a share 1/ε∞, by r²SCAN. Elements beyond Ni bring spin–orbit coupling, except beside some lanthanides. Zero-point motion is omitted. On 37 semiconductors without O or Cu, at measured cells, its mean error was 0.16 eV, and plain HSE06's 0.22. Many oxides' gaps are 0.5 to 1 eV too wide. The DFT code gives the permittivity, the screening and the levels. Our own scripts fit the range, and find the band edges, taking levels between the k-mesh's points from a like hybrid of shorter range."}, "values": {"band_gap_by_DD-RSH-CAM_in_eV": 0.93, "excess_of_the_least_direct_gap_over_the_band_gap_by_DD-RSH-CAM_in_eV": 0.03, "electronic_permittivity_by_r²SCAN": 6.91, "inverse_range_of_the_screening_in_Å⁻¹": 1.06}, "structure": {"cell": {"a": 10.652, "c": 11.097}, "sites": [["Cs", "2a", 0, 0, 0], ["Cs", "4b", "1/3", "2/3", 0.1554], ["Cs", "6c", 0.29, 0, 0.2556], ["Cs", "6c", 0.3705, 0, 0.926], ["As", "6c", 0.3271, 0, 0.5894]], "relaxed_in": "r²SCAN+rVV10", "starting_structure": "a measured one from the Crystallography Open Database"}, "notes_on_the_results": {"notes": ["The DFT code calculated the crystal as relaxed in r²SCAN+rVV10, with no atom moved, and made its orbitals self-consistent in the dielectric-dependent hybrid DD-RSH-CAM. Here its share of exact exchange falls from 100% at short range to 14.5% at long range, and the rest is PBE's. The share is half way down when two electrons are 0.45 Å apart.", "The share at long range is the inverse of the electronic permittivity, which by perturbation theory in r²SCAN is 6.91, the mean of the principal values 6.48, 7.12 and 7.12.", "The inverse range, μ = 1.06 Å⁻¹, is fitted to the screening, as calculated at 2496 wavevectors in the random-phase approximation on r²SCAN's bands.", "Band gap in DD-RSH-CAM, with spin–orbit coupling: 0.93 eV, indirect, from a point near k = (0, 0, 0.33) to Γ. At their nearest, the two edges' k-points lie 0.19 Å⁻¹ apart. The least direct gap is 0.96 eV, at Γ. Without the coupling the band gap is 0.94 eV. Here k is in the reciprocal axes of the conventional cell."]}, "run_times": {"this_calculation": ["r²SCAN DFPT permittivity and Born charges with their ground state (24 atoms, 4×4×4 k-mesh, further k-points of its own for the field's response): 4.5 min on 16 vCPUs (Intel Xeon).", "RPA@r²SCAN dielectric matrix at one q-point with its ground state (24 atoms, 1 k-point, 4,549 empty bands, 100 eV screening cutoff): 8.9 min on 16 vCPUs (Intel Xeon).", "DD-RSH-CAM single point (24 atoms, 2×2×2 k-mesh): 2.4 min on 32 vCPUs (AMD EPYC).", "DD-RSH-CAM's screened stand-in single point with band energies (24 atoms, 2×2×2 k-mesh, bands at 4 k-points): 2.5 min on 32 vCPUs (AMD EPYC).", "r²SCAN+SOC single point with band energies (24 atoms, 3×3×3 k-mesh, with a search for the band edges over many further k-points): 41 s on 16 vCPUs (AMD EPYC).", "DD-RSH-CAM+SOC single point (24 atoms, 2×2×2 k-mesh): 13 min on 32 vCPUs (AMD EPYC).", "DD-RSH-CAM's screened stand-in+SOC single point with band energies (24 atoms, 2×2×2 k-mesh, bands at 2 k-points): 49 min on 32 vCPUs (AMD EPYC).", "Together these used 39 vCPU-hours."]}}